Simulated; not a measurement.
{"material": "amorphous SiO₂/largely crystalline HfO₂ with an oxide layer of 75% Nb and 25% B", "family": "dipole layers between amorphous silica and largely crystalline hafnia", "design": {"dopant": "Nb", "codopant": "B", "share": 25}, "added_cations_1e14_per_cm2": {"B": 1.81, "Nb": 5.44}, "method": "Learned potentials made this structure. NEP89 quenched the two films, and PET-MAD relaxed them, and then, with every mass set to 25 u, melted the middle of the stack at 5000 K, held it at 3200 K for 4.5 ps, cooled it to 1400 K in 9 ps and then to 100 K, and relaxed it. r²SCAN at 500 eV (PAW, Γ point, dipole correction) then relaxed it for up to 12 steps, towards 0.12 eV/Å. Atoms tagged 0 stayed where the potentials put them, and those tagged 2 moved as one body. The undoped stacks' and crystalline oxides' values were calculated beforehand in the DFT code, with the same PAW files. A threshold shift is the vacuum step of a blank, which is the same stack with a layer of HfO₂, less this stack's.", "check_against_measurements": "This method missed its check: for six elements, differences between mean shifts were 0.32 V off, where 0.25 was allowed and predicting no change gives 0.44. That supports a large change's direction, and not its size. The other quantities are unchecked. No measured shift was compared for B. No measured shift was compared for Nb.", "limits": "There is no silicon channel, gate metal or fixed charge, and the layer was put at the interface by hand. The potentials have no explicit long-range electrostatics. PET-MAD's energies favour large dipoles more than r²SCAN's do, so it probably exaggerates differences between layers. The slab's free faces can set its gap. The melt's height is fixed by an assumed volume for each oxide, which the added thickness mostly repeats.", "note": "This is one small glass. Its step scatters from glass to glass by 0.6 to 1.2 V, depending on the layer, so only the mean of many is a prediction. A state's shares are as the DFT code divides it among the atoms, and another division would give other shares.", "zero_of_the_shifts": "The blank only adds HfO₂ to HfO₂, which should shift nothing, yet its vacuum step lies 0.26 ± 0.05 V from that of the stack with no layer, for an unknown cause. So the zero of these shifts is unsure by about that much, and those from the blank were mostly more negative than the measured ones. This layer's mean shift is negative from the blank and positive from the stack with no layer, so the calculation doesn't show which way it moves a threshold.", "threshold_shift_of_all_cells_V": {"mean": -0.247, "standard_error": 0.063, "cells": 122, "mean_from_the_stack_with_no_layer": 0.011}, "r2SCAN": {"vacuum_step_hafnia_less_silica_eV": -1.659, "slab_gap_eV": 3.407, "highest_filled_state_shares": {"O": 0.95, "Si": 0.0, "Hf": 0.05, "Nb": 0.0, "B": 0.0}, "lowest_empty_state_shares": {"O": 0.31, "Si": 0.0, "Hf": 0.06, "Nb": 0.63, "B": 0.0}, "threshold_shift_V": 0.066, "largest_force_left_eV_per_angstrom": 0.11, "dopants": {"B": {"effective_coordination_number": 2.95, "oxygen_bond_angstrom": 1.384, "share_of_its_oxygens_on_Si": 0.33, "share_of_its_oxygens_on_Hf": 0.17}, "Nb": {"effective_coordination_number": 4.52, "oxygen_bond_angstrom": 1.905, "share_of_its_oxygens_on_Si": 0.28, "share_of_its_oxygens_on_Hf": 0.48}}, "Si_O_Si_bridges": 43, "oxygens_on_one_Si": 10, "O_O_bonds": 0}, "structure_from_the_learned_potentials": {"cell_angstrom": [10.5, 10.5, 30.0], "elements": "O O O Si O O Si O O Si Si Si O O Si Si O Si O Si O Si Si Si O O Si O Si O O O Si Si O O Si O O Si O O Si O O O O O O O O O O Si O Si Si O O Si O O O O O O O O Si O O O O O O O Hf Hf Hf Hf Hf Hf O Hf O Hf O O O O Hf O Hf O O O Hf O O Hf O O O O O O Hf Hf O O O O Hf Hf O O O O O O O O O O Hf O O O O O Hf Hf Hf Hf O Hf O Hf O O O O O Hf O O O Nb O O Nb Nb O O Nb B O O B O O Nb O O O O O Nb O O", "tags": "10010000100000111011110111110010001010000100001011110011000110000111010121122221211111121222112222112211111121212121211121222121221122221212122111111111111111111111111111", "positions_angstrom": [[1.478, 9.954, 12.509], [1.394, 6.51, 7.662], [8.62, 4.161, 5.405], [0.465, 6.266, 11.162], [8.257, 10.079, 8.944], [5.277, 7.773, 5.876], [3.845, 8.242, 6.444], [9.301, 0.424, 6.843], [5.078, 8.474, 10.237], [4.896, 7.31, 9.155], [1.675, 0.043, 9.03], [8.517, 4.153, 8.532], [9.757, 8.275, 7.576], [2.667, 0.768, 7.993], [8.368, 10.291, 10.583], [7.03, 2.441, 11.283], [5.675, 2.212, 12.167], [6.628, 7.547, 6.73], [4.421, 6.027, 10.045], [2.857, 0.135, 11.936], [4.034, 2.292, 10.145], [4.6, 7.407, 13.717], [4.367, 3.67, 6.447], [5.609, 9.032, 11.635], [8.134, 1.291, 11.128], [10.113, 4.88, 11.349], [8.499, 4.989, 11.375], [0.11, 7.12, 12.483], [2.022, 5.938, 6.279], [6.277, 7.185, 8.297], [6.791, 2.908, 16.515], [3.202, 4.806, 6.313], [3.911, 0.792, 6.982], [8.727, 9.536, 7.494], [6.517, 2.659, 9.75], [3.847, 7.892, 8.048], [0.227, 5.374, 15.972], [3.892, 2.138, 6.024], [4.679, 3.568, 8.037], [0.535, 7.675, 8.382], [0.061, 2.708, 6.573], [7.763, 3.693, 11.985], [7.195, 4.681, 6.075], [7.486, 8.92, 6.662], [1.434, 8.998, 8.626], [0.747, 5.16, 5.562], [4.72, 6.042, 14.636], [3.81, 9.864, 6.202], [0.044, 7.082, 9.816], [7.116, 9.552, 11.337], [5.846, 7.961, 12.838], [3.074, 1.68, 12.463], [7.202, 4.192, 7.613], [10.064, 4.243, 6.224], [8.059, 6.313, 12.209], [3.505, 5.718, 11.373], [5.148, 2.332, 8.965], [7.341, 6.294, 6.014], [0.371, 0.977, 8.829], [4.156, 2.646, 11.721], [2.468, 0.125, 10.39], [2.702, 7.331, 5.69], [9.688, 4.899, 7.676], [8.979, 2.593, 8.649], [5.714, 4.137, 5.597], [1.976, 5.755, 10.925], [3.899, 4.242, 11.977], [8.103, 5.018, 9.813], [9.943, 1.676, 7.698], [3.591, 6.856, 12.546], [5.21, 1.019, 7.978], [4.332, 9.952, 12.148], [9.984, 0.835, 24.595], [1.655, 4.897, 15.326], [9.926, 9.484, 20.987], [1.235, 3.229, 22.58], [2.988, 4.646, 23.061], [1.235, 1.983, 24.167], [8.241, 7.228, 24.17], [6.582, 5.378, 19.014], [6.487, 4.647, 23.06], [8.311, 2.856, 20.556], [9.888, 9.866, 11.126], [4.606, 8.454, 20.4], [0.006, 7.496, 19.308], [0.589, 8.608, 17.29], [6.846, 5.945, 17.083], [8.246, 8.477, 22.588], [4.883, 4.162, 18.888], [1.237, 5.756, 22.78], [9.988, 9.892, 23.073], [1.238, 8.478, 22.587], [1.278, 3.047, 20.354], [9.948, 4.591, 20.801], [9.991, 8.524, 24.55], [2.986, 8.526, 24.543], [8.236, 1.981, 24.165], [2.985, 3.278, 24.536], [5.163, 6.694, 19.617], [5.049, 1.918, 16.917], [9.986, 3.277, 24.541], [4.736, 0.508, 22.777], [8.131, 6.605, 19.649], [7.684, 9.617, 18.91], [3.035, 1.873, 20.719], [1.33, 9.722, 18.808], [2.863, 0.649, 19.07], [9.964, 5.522, 18.974], [4.738, 5.76, 22.772], [3.128, 4.397, 20.939], [6.484, 3.277, 24.531], [2.981, 9.749, 20.877], [2.984, 9.894, 23.07], [4.923, 2.834, 20.502], [2.991, 6.083, 24.589], [6.552, 4.404, 20.905], [8.238, 0.504, 22.781], [4.686, 1.594, 18.796], [8.575, 1.225, 17.795], [4.041, 3.273, 15.799], [2.986, 0.838, 24.592], [6.424, 9.152, 20.981], [1.234, 0.506, 22.782], [4.734, 3.234, 22.577], [6.486, 9.895, 23.069], [3.376, 0.493, 16.781], [6.488, 6.084, 24.588], [5.821, 0.146, 16.558], [8.242, 3.228, 22.579], [8.239, 5.757, 22.777], [8.255, 8.485, 20.417], [3.285, 5.554, 19.335], [4.735, 1.984, 24.161], [4.739, 7.23, 24.167], [9.987, 6.082, 24.593], [9.988, 4.644, 23.065], [2.759, 7.25, 20.268], [1.238, 7.229, 24.172], [1.371, 4.814, 19.084], [6.489, 8.526, 24.541], [9.073, 8.643, 16.897], [4.737, 8.482, 22.585], [6.484, 0.837, 24.59], [1.216, 8.6, 20.49], [9.828, 5.781, 14.72], [8.018, 0.12, 15.379], [0.528, 10.125, 15.904], [7.57, 9.706, 17.079], [9.354, 8.916, 13.966], [1.616, 2.066, 18.647], [8.593, 2.776, 16.922], [9.003, 7.155, 13.678], [9.967, 4.368, 17.025], [10.063, 2.002, 20.524], [3.502, 5.004, 15.665], [6.9, 6.989, 16.219], [4.321, 9.287, 18.588], [8.258, 3.972, 18.761], [0.165, 10.331, 12.183], [7.517, 7.021, 15.011], [3.514, 5.769, 17.277], [9.752, 0.342, 14.797], [6.641, 1.822, 20.592], [0.44, 6.581, 17.02], [6.284, 8.22, 16.671], [2.539, 8.366, 16.757], [4.223, 8.588, 14.766], [4.142, 9.27, 16.611], [9.592, 2.216, 15.406], [10.136, 0.801, 13.0]]}, "structure_after_r2SCAN": {"cell_angstrom": [10.5, 10.5, 30.0], "elements": "O O O Si O O Si O O Si Si Si O O Si Si O Si O Si O Si Si Si O O Si O Si O O O Si Si O O Si O O Si O O Si O O O O O O O O O O Si O Si Si O O Si O O O O O O O O Si O O O O O O O Hf Hf Hf Hf Hf Hf O Hf O Hf O O O O Hf O Hf O O O Hf O O Hf O O O O O O Hf Hf O O O O Hf Hf O O O O O O O O O O Hf O O O O O Hf Hf Hf Hf O Hf O Hf O O O O O Hf O O O Nb O O Nb Nb O O Nb B O O B O O Nb O O O O O Nb O O", "tags": "10010000100000111011110111110010001010000100001011110011000110000111010121122221211111121222112222112211111121212121211121222121221122221212122111111111111111111111111111", "positions_angstrom": [[1.5, 9.852, 12.494], [1.394, 6.51, 7.662], [8.62, 4.161, 5.405], [0.528, 6.147, 11.1], [8.257, 10.079, 8.944], [5.277, 7.773, 5.876], [3.845, 8.242, 6.444], [9.301, 0.424, 6.843], [5.061, 8.478, 10.23], [4.896, 7.31, 9.155], [1.675, 0.043, 9.03], [8.517, 4.153, 8.532], [9.757, 8.275, 7.576], [2.667, 0.768, 7.993], [8.373, 10.221, 10.585], [7.046, 2.373, 11.274], [5.697, 2.133, 12.164], [6.628, 7.547, 6.73], [4.469, 6.009, 10.047], [2.875, 0.048, 11.934], [4.039, 2.242, 10.138], [4.693, 7.196, 13.7], [4.367, 3.67, 6.447], [5.624, 8.948, 11.648], [8.142, 1.22, 11.125], [10.156, 4.766, 11.24], [8.548, 4.898, 11.357], [0.236, 6.927, 12.476], [2.022, 5.938, 6.279], [6.277, 7.185, 8.297], [7.001, 2.574, 16.542], [3.202, 4.806, 6.313], [3.911, 0.792, 6.982], [8.727, 9.536, 7.494], [6.521, 2.633, 9.754], [3.847, 7.892, 8.048], [0.434, 5.074, 15.984], [3.892, 2.138, 6.024], [4.679, 3.568, 8.037], [0.535, 7.675, 8.382], [0.061, 2.708, 6.573], [7.81, 3.608, 11.969], [7.195, 4.681, 6.075], [7.486, 8.92, 6.662], [1.434, 8.998, 8.626], [0.747, 5.16, 5.562], [4.856, 5.812, 14.583], [3.81, 9.864, 6.202], [0.078, 7.038, 9.812], [7.131, 9.47, 11.34], [5.884, 7.801, 12.776], [3.106, 1.592, 12.466], [7.202, 4.192, 7.613], [10.064, 4.243, 6.224], [8.172, 6.188, 12.265], [3.546, 5.629, 11.348], [5.148, 2.332, 8.965], [7.341, 6.294, 6.014], [0.371, 0.977, 8.829], [4.179, 2.562, 11.714], [2.472, 0.097, 10.393], [2.702, 7.331, 5.69], [9.688, 4.899, 7.676], [8.979, 2.593, 8.649], [5.714, 4.137, 5.597], [2.034, 5.645, 10.847], [3.939, 4.157, 11.963], [8.086, 5.002, 9.82], [9.943, 1.676, 7.698], [3.612, 6.718, 12.565], [5.21, 1.019, 7.978], [4.339, 9.85, 12.185], [10.259, 0.444, 24.63], [1.859, 4.571, 15.355], [10.206, 9.109, 21.036], [1.509, 2.837, 22.614], [3.262, 4.254, 23.096], [1.509, 1.591, 24.202], [8.515, 6.836, 24.205], [6.843, 5.03, 19.032], [6.761, 4.255, 23.095], [8.569, 2.494, 20.582], [9.898, 9.778, 11.107], [4.875, 8.092, 20.425], [0.256, 7.137, 19.361], [0.853, 8.309, 17.305], [7.092, 5.632, 17.108], [8.521, 8.085, 22.623], [5.152, 3.821, 18.912], [1.511, 5.364, 22.815], [10.262, 9.5, 23.108], [1.513, 8.086, 22.622], [1.524, 2.693, 20.386], [10.212, 4.219, 20.829], [10.265, 8.132, 24.585], [3.261, 8.134, 24.578], [8.51, 1.589, 24.2], [3.259, 2.887, 24.57], [5.427, 6.346, 19.623], [5.245, 1.596, 16.912], [10.26, 2.885, 24.576], [5.01, 0.116, 22.812], [8.389, 6.236, 19.69], [7.986, 9.263, 18.976], [3.294, 1.508, 20.763], [1.581, 9.378, 18.85], [3.126, 0.303, 19.12], [10.23, 5.179, 18.991], [5.012, 5.368, 22.807], [3.414, 4.036, 20.962], [6.758, 2.886, 24.566], [3.249, 9.382, 20.919], [3.259, 9.502, 23.104], [5.184, 2.484, 20.528], [3.266, 5.692, 24.624], [6.818, 4.039, 20.932], [8.513, 0.112, 22.816], [4.923, 1.293, 18.8], [8.766, 0.905, 17.86], [4.29, 2.964, 15.726], [3.26, 0.446, 24.626], [6.703, 8.761, 21.015], [1.508, 0.114, 22.817], [5.008, 2.842, 22.612], [6.76, 9.503, 23.104], [3.604, 0.167, 16.812], [6.762, 5.692, 24.623], [6.055, -0.168, 16.624], [8.516, 2.837, 22.614], [8.513, 5.365, 22.812], [8.547, 8.111, 20.461], [3.554, 5.193, 19.352], [5.009, 1.592, 24.196], [5.014, 6.838, 24.202], [10.261, 5.69, 24.628], [10.262, 4.252, 23.1], [3.033, 6.891, 20.282], [1.512, 6.837, 24.206], [1.631, 4.47, 19.122], [6.763, 8.134, 24.576], [9.297, 8.316, 16.917], [5.012, 8.091, 22.62], [6.758, 0.445, 24.624], [1.492, 8.237, 20.517], [10.044, 5.517, 14.732], [8.25, -0.17, 15.476], [0.795, 9.802, 15.934], [7.806, 9.385, 17.154], [9.572, 8.663, 14.046], [1.869, 1.718, 18.689], [8.794, 2.453, 16.972], [9.192, 6.91, 13.734], [10.173, 4.066, 17.036], [10.323, 1.642, 20.573], [3.718, 4.687, 15.632], [7.106, 6.69, 16.259], [4.582, 8.98, 18.646], [8.51, 3.624, 18.792], [0.173, 10.208, 12.178], [7.689, 6.759, 15.034], [3.77, 5.38, 17.275], [9.97, 0.043, 14.867], [6.894, 1.461, 20.624], [0.664, 6.275, 17.038], [6.482, 7.902, 16.74], [2.81, 8.0, 16.846], [4.392, 8.352, 14.797], [4.396, 8.95, 16.661], [9.853, 1.9, 15.505], [10.115, 0.599, 13.055]]}, "run_times": ["melt and quench of 2 cells with the learned potential PET-MAD, 64 runs (170 atoms): 2,084 to 5,626 s each on 4 vCPUs (AMD EPYC, Intel Xeon).", "r²SCAN relaxation, 126 runs (170 atoms): 123 to 1,141 s each on 16 vCPUs (AMD EPYC, Intel Xeon).", "HSE06 single point, 4 runs (170 atoms): 560 to 1,243 s each on 16 vCPUs (Intel Xeon)."]}